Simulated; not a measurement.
{"formula": "CaRhZn4", "space_group": "Pmma", "property": "optical response and colour of a metal", "method": {"name": "r²SCAN", "program": "dft", "known_error": "In our tests on 21 metals, its reflectance near 633 nm missed the measured one by 4 percentage points in the median, but by 19 to 28 in copper, TiN and AuAl₂, and in an earlier test by 38 in VN."}, "notes": ["The spectrum is that of independent particles, without local fields or spin–orbit coupling. The free electrons' damping isn't calculated, but taken as 0.1 eV. The transitions between bands are smeared by 0.1 eV, and their lifetimes, which would smooth peaks and dips, are left out.", "A reflectance is a flat surface's at normal incidence, and the colour is that of its mirror reflection in daylight. They and ε are means over polarisations. The film is free-standing and has that mean ε, and the sunlight is AM1.5G. The sphere is far smaller than the wavelength, and a value for a range is a mean over photon energy. The dip is the lowest clear local minimum from 390 to 750 nm, and its place is only rough.", "The lowest plasmon is taken as the first energy at which ε₁ rises through zero with an ε₂ under 2, or under 5 if that zero is sharp. The strongest peak of energy loss can lie far higher. Over 8 eV ε₁ often grazes zero, so the plasmon can be many eV wide, and another zero could have counted. Its energy hasn't been tested against measurement."], "structure": {"cell": {"a": 7.782, "b": 3.993, "c": 6.848}, "sites": [["Ca", "2e", 0.25, 0, 0.383], ["Rh", "2e", 0.25, 0, 0.7887], ["Zn", "2a", 0, 0, 0], ["Zn", "2f", 0.25, 0.5, 0.0345], ["Zn", "4j", 0.0578, 0.5, 0.6953]], "relaxed_in": "r²SCAN", "starting_structure": "a calculated one from the Alexandria database"}, "values": {"unscreened_plasma_energy_of_free_electrons_eV": 4.12, "least_unscreened_plasma_energy_over_polarisations_eV": 3.26, "polarisation_of_plasmon_and_onset": "along b", "lowest_plasmon_eV": 12.78, "interband_onset_eV": null, "reflectance_percent": {"450 nm": 48, "550 nm": 67, "633 nm": 70, "650 nm": 70}, "permittivity_at_633_nm": {"ε1": -13, "ε2": 15}, "dip_in_reflectance": {"wavelength_nm": 440, "reflectance_percent": 48}, "interband_ε2": {"0.5 eV": 86, "0.75 eV": 75, "1 eV": 52, "1.25 eV": 40, "1.5 eV": 26, "2 eV": 14, "3 eV": 10, "5 eV": 4.4}, "plasmonic_quality_−ε1/ε2_at_633_nm": 0.91, "colour_CIELAB": {"L*": 85, "a*": -2, "b*": 15, "C*": 15}, "sunlight_absorbed_by_an_opaque_piece_percent": 32, "daylight_through_a_10_nm_film_percent": 35, "width_of_hyperbolic_range_eV": 0.0, "absorption_of_a_small_sphere_in_water_um2_per_um3": {"400 to 700 nm": 23, "700 to 1350 nm": 3.8}, "mean_interband_ε2_from_800_to_2500_nm": 55}, "ground_state": {"method": "r²SCAN", "program": "dft", "energy_above_hull_meV_per_atom": 72, "magnetic_order": "none"}, "notes_on_the_results": {"notes": ["The free electrons' plasma energy is 4.12 eV (3.9 along a, 5.0 along b and 3.3 along c). The plasmon is given for light polarised along b, where the crystal conducts best. With the transitions between bands, the lowest plasmon lies at 12.78 eV, where that polarisation's ε₁ rises through zero and ε₂, with the free electrons' part, is 0.90.", "Up to 8 eV, the mean ε₂ of the transitions between bands has local peaks of 90 at 0.6 eV and 10 at 3.0 eV. For light polarised along b, the ε₂ of the transitions between bands is already over 1 at 0.3 eV, the lowest energy that is looked at, so no onset is given. A clear window, in which it stays under 1 just above the plasmon, is looked for only where the plasmon lies under 5 eV.", "At 633 nm, by axis, ε is −10 + 14i along a, −20 + 16i along b and −9.7 + 14i along c. Depending on the polarisation, it reflects 66% along a, 78% along b and 65% along c, a contrast of 13 points.", "The absorption of a small sphere of it in water has no strong, clear peak between 0.5 and 5 eV, but rises to 103 μm² per μm³ by 5 eV. The sphere's plasmon needs ε₁ near −3.5 and a small ε₂.", "From 0.38 eV to 0.62 eV, ε₁ is negative for one polarisation and positive for another, and that is the widest of several such stretches. But to count as hyperbolic it has to be larger in size than ε₂ in both, and no such range is 0.05 eV wide. Within that stretch it comes nearest at 0.48 eV, where ε is 2.5 + 99i along a, −48 + 106i along b and 15 + 93i along c."]}, "run_times": {"this_property": ["r²SCAN single point with independent-particle optics (12 atoms, 320 k-points, 160-point k-mesh for the optics, 161 bands, k·p interpolation between the k-points): 2.0 min on 4 vCPUs (AMD EPYC)."]}}